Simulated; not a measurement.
{"formula": "Be", "space_group": "P6_3/mmc", "property": "the elastic constants, and the bulk, shear and Young's moduli", "method": {"name": "small strains, starting from the crystal as relaxed in OFR2", "program": "VASP 6.6.1", "run_in": "OFR2", "as_run": ["VASP strained the relaxed crystal, in OFR2."], "in_general": "The cell is strained slightly along each independent direction, its atoms are relaxed, and the elastic constants are read from the stresses, in the ground state's own method and magnetic order. The moduli are Hill's means for a dense polycrystal at 0 K. They say how a perfect crystal gives at first, and nothing of when it yields or breaks. Our DFT code, VASP or ABINIT gives the forces and stresses, and our own scripts fit the constants to them. Outside our DFT code they also relax the atoms, and they correct VASP's stress for its cutoff."}, "notes": ["VASP strained the relaxed crystal, in OFR2."], "structure": {"cell": {"a": 2.269, "c": 3.572}, "sites": [["Be", "2c", "1/3", "2/3", 0.25]], "relaxed_in": "OFR2", "starting_structure": "a measured one from the Crystallography Open Database"}, "values": {"bulk_modulus_in_GPa": 120, "shear_modulus_in_GPa": 160, "Young's_modulus_in_GPa": 332}, "notes_on_the_results": {"notes": ["Elastic constants in GPa (atoms relaxed under strains of about 2%, x along a and y in the plane of a and b): C₁₁ = 313, C₁₂ = 25.9, C₁₃ = 5.6, C₃₃ = 385, C₄₄ = 167.", "A polycrystal, by Hill's mean: bulk modulus 120 GPa, shear modulus 160 GPa, Young's modulus 332 GPa, Poisson's ratio 0.04."]}, "run_times": {"this_calculation": ["The learned potential PET-OMat, finite-difference Hessian to precondition DFT's relaxation, 4 runs (2 atoms): 1 to 7 s each on 4 vCPUs (Intel Xeon), summing to 15 s.", "VASP, OFR2 relaxation in a fixed cell for the elastic constants, 2 runs (2 atoms, 29,808 k-points, 1 step): 59 to 60 s each on 16 vCPUs (AMD EPYC).", "VASP, OFR2 relaxation in a fixed cell for the elastic constants, 2 runs (2 atoms, 29,808 k-points, 3 steps): 3.1 to 4.0 min each on 32 vCPUs.", "Together these used 4.4 vCPU-hours."]}}